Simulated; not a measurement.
{"formula": "ZrO2", "crystal": "monoclinic ZrO2", "space_group": "P2_1/c", "property": "how much a point defect lowers the lattice thermal conductivity", "of": {"defect": "As on O's site", "site": "4e (0.4302, 0.1654, 0.6567)", "charge": 5, "unpaired_electrons": 0, "guest's_distance_from_that_site_in_r²SCAN_Å": 1.76, "masses_amu": {"As": 74.9, "O": 16.0}, "1e20_per_cm3_as_percent_of_the_atoms": 0.12}, "series": ["Defects on O's site in monoclinic ZrO2, at a charge of +5, as scatterers of heat", "As on O's site in monoclinic ZrO2, at each charge, as a scatterer of heat", "As on O's site in different crystals, at a charge of +5, as a scatterer of heat"], "method": {"programs": "VASP 6.6.1 for the forces, phono3py 4.13 for three-phonon scattering and the Boltzmann equation, FourPhonon 1.3 for four-phonon scattering, and our own scripts for the sum over the three lowest branches, isotope scattering (by Tamura's formula), relaxations, force constants and T-matrix", "steps": ["The defect's spin and starting structure were taken from a separate search of ours in VASP, among several structures. By that search's energies in r²SCAN, set against HSE06's band edges, this is its stable charge for Fermi levels from 1.04 to 2.1 eV above the valence-band top, in a gap of 5.21 eV.", "It was relaxed in r²SCAN in supercells of 72 and 144 sites, and from r²SCAN's structure in HSE06 and in PBEsol in 72, each at that method's own lattice constants, in a uniform background charge. Its distances and stretching constants are given for the large supercell in r²SCAN, and for the small one in the other two.", "In each of those, force constants were calculated for the guest and its first neighbours, and for any far-moved or spin-bearing atoms and their neighbours, by moves of ±0.02 Å, with symmetry used for equivalent atoms. In r²SCAN's small supercell that was done for the nearest 29 atoms, out to about the second neighbours, and every method takes the outer ones' part from there. HSE06 and PBEsol take the change from the small supercell to the large one from r²SCAN. Further out, to about 9 Å, the change in the force constants comes from the defect's strain and the pure crystal's third-order constants.", "Each phonon's rate of scattering is the T-matrix's, which holds to all orders for one defect in an endless crystal (after Mingo and others, 2010). It's averaged over the defect's orientations, multiplied by the concentration, and added to the phonon's other rates. A rate that is given for a frequency is a weighted mean over the phonons within about 12% of it, each scaled to it as the fourth power (or within about 20% and as the square, for the pure crystal's). So near a sharp resonance it can be far from the rate at that very frequency. Mass and bonds interfere, so their separate parts don't add up to the whole. A resonance here is a frequency at which one scattering channel's phase shift rises through an odd multiple of π/2, where that channel scatters as strongly as it can. It may be sharp or very broad, and is counted only if the shift goes on by at least 0.1π before it falls back. The shifts are found with the crystal's spectrum smoothed over about 0.2% of its highest frequency, so a resonance that needs a sharper feature of that spectrum, such as a flat band's edge, isn't counted. In 200 tests on coarser grids of frequencies and wavevectors, 96% gave the same result within 3%. In the others the lowest resonance moved by up to 60%, or was found on only one grid.", "The pure crystal was relaxed in each method, at 0 K and with no thermal expansion. HSE06's was relaxed in r²SCAN with the hybrid's change in the forces and stress added, as found in a supercell of 72 atoms.", "Its harmonic force constants come from moving each atom by ±0.02 Å, in r²SCAN in a supercell of 144 atoms. HSE06's and PBEsol's are those, plus the method's own difference from r²SCAN in 72 atoms. Each supercell has one k-point, away from Γ, and a cutoff of 420 eV. The dipoles' long-range part has VASP's Born charges in PBEsol, and the electronic permittivity in r²SCAN from our DFT code. It's multiplied by 1.04 in HSE06 and 0.92 in PBEsol, as fitted to their distant force constants.", "Its third- and fourth-order constants were fitted to the forces in small, randomly shaken supercells, in r²SCAN and in PBEsol. HSE06 has no fit of its own. It takes r²SCAN's, with the third order multiplied by 1.03, the ratio of the two methods' cubic forces in one shaken supercell.", "The conductivity is the lattice's alone, with three-phonon, four-phonon and natural isotope scattering, and is a mean over directions unless one is named. Relaxation times were summed over a mesh of 2,197 wavevectors, except in the three lowest branches, which our own script summed over 6,000 distinct ones that crowd towards Γ. There the three- and four-phonon rates are interpolated, with the three-phonon ones near Γ calculated on meshes two and four times as fine. For longer waves than were calculated, both are taken to fall as the square of the frequency. What the full solution of the Boltzmann equation adds to the relaxation times' result was taken from a mesh of 125 wavevectors, and the tunnelling between branches was added."], "known_error": "This method missed our pass mark against measurements at 300 K. For 11 impurities that give few free carriers, r²SCAN's added thermal resistivity is typically off by a factor of 1.6, either way, where the mark was 1.5. The worst three are off by 2.5 to 3, and the conductivity itself typically by 22%. Of 21 pairs of their samples that differ clearly, 15 are in the right order. A twelfth impurity gave no result. No oxide is in that check. It's much worse for dopants that give free carriers. For five in Si, 3C-SiC and GaN, the measured added resistivity is typically four times r²SCAN's, and can be far more, probably because the carriers' own scattering is left out. So these values aren't those of a crystal with that many free carriers. The change in the force constants is cut off beyond the nearest atoms, in every method alike. Against r²SCAN's own forces for a frozen sound wave, on ten dopants, that put the bonds' part of the scattering off by about 10% in the middle of the acoustic band, and by a typical factor of 1.5 (2.7 at worst) at the lowest frequencies tested, either way. Against published calculations of 12 defects, r²SCAN's added resistivity is within 40% for nine. For three shallow dopants it's about two to four times smaller than theirs, which we haven't explained."}, "results": {"r²SCAN": {"mean_conductivity_at_300_K_without_free_carriers_W_per_m_K": {"pure": 10.9, "1e17 per cm³": 10.9, "1e18 per cm³": 10.8, "1e19 per cm³": 10.1, "1e20 per cm³": 7.06, "1e21 per cm³": 3.22}, "defects_per_cm3_that_lower_it_by": {"a tenth": 1.5e+19, "half": 2.3e+20}, "with_1e20_defects_per_cm3": {"fall_at_300_K_percent": 35, "added_thermal_resistivity_at_300_K_m_K_per_kW": 50, "conductivity_at_300_K_with_part_of_the_scattering_W_per_m_K": {"the change of mass alone": 10.1, "the change of the bonds alone": 7.07}, "other_conductivities_W_per_m_K": {"along a, at 300 K": {"pure": 10.6, "with_defects": 7.01}, "along b, at 300 K": {"pure": 12.6, "with_defects": 7.93}, "across a and b, at 300 K": {"pure": 9.39, "with_defects": 6.24}, "at 200 K": {"pure": 17.6, "with_defects": 9.18}, "at 400 K": {"pure": 8.03, "with_defects": 5.84}, "at 600 K": {"pure": 5.47, "with_defects": 4.47}, "with boundaries that limit free paths to 20 nm, at 300 K": {"pure": 5.2, "with_defects": 3.87}, "with boundaries that limit free paths to 100 nm, at 300 K": {"pure": 7.6, "with_defects": 5.0}, "with boundaries that limit free paths to 1000 nm, at 300 K": {"pure": 9.68, "with_defects": 6.1}}, "below_which_half_of_the_heat_is_carried_by_relaxation_times_at_300_K": {"frequency_THz": {"pure": 2.9}, "free_path_nm": {"pure": 27}}, "mean_scattering_rates_of_phonons_at_300_K_per_ns": {"1.5 THz": {"by_the_defects": 49, "by_their_mass_alone": 0.38, "by_their_bonds_alone": 27, "in_the_pure_crystal": 55}, "2 THz": {"by_the_defects": 130, "by_their_mass_alone": 2.2, "by_their_bonds_alone": 190, "in_the_pure_crystal": 85}, "3 THz": {"by_the_defects": 190, "by_their_mass_alone": 46, "by_their_bonds_alone": 210, "in_the_pure_crystal": 170}, "4 THz": {"by_the_defects": 240, "by_their_mass_alone": 34, "by_their_bonds_alone": 240, "in_the_pure_crystal": 270}, "6 THz": {"by_the_defects": 290, "by_their_mass_alone": 40, "by_their_bonds_alone": 300, "in_the_pure_crystal": 480}, "8 THz": {"by_the_defects": 290, "by_their_mass_alone": 29, "by_their_bonds_alone": 300, "in_the_pure_crystal": 680}}}, "lowest_resonance": {"frequency_THz": 1.8}, "the_guest's_neighbours": [{"to": "1 O", "distance_Å": 1.8, "stretching_constant_eV_per_Å2": 14.8}, {"to": "1 O", "distance_Å": 1.82, "stretching_constant_eV_per_Å2": 13.3}, {"to": "1 O", "distance_Å": 1.9, "stretching_constant_eV_per_Å2": 5.3}, {"to": "1 O", "distance_Å": 1.98, "stretching_constant_eV_per_Å2": 1.5}, {"to": "1 Zr", "distance_Å": 2.64, "stretching_constant_eV_per_Å2": 11.1}, {"to": "1 O", "distance_Å": 2.98, "stretching_constant_eV_per_Å2": 0.1}, {"to": "1 Zr", "distance_Å": 3.0, "stretching_constant_eV_per_Å2": 5.8}, {"to": "1 Zr", "distance_Å": 3.21, "stretching_constant_eV_per_Å2": 3.1}, {"to": "1 O", "distance_Å": 3.22, "stretching_constant_eV_per_Å2": -0.6}], "O's_neighbours_in_the_pure_crystal": [{"to": "1 Zr", "distance_Å": 2.06}, {"to": "1 Zr", "distance_Å": 2.07, "stretching_constant_eV_per_Å2": 5.7}, {"to": "1 Zr", "distance_Å": 2.16, "stretching_constant_eV_per_Å2": 3.1}, {"to": "1 O", "distance_Å": 2.55, "stretching_constant_eV_per_Å2": 4.5}, {"to": "1 O", "distance_Å": 2.59, "stretching_constant_eV_per_Å2": 4.3}], "principal_stiffnesses_against_moving_that_atom_alone_eV_per_Å2": {"As": [16.1, 22.0, 40.9], "O in the pure crystal": [4.5, 13.3, 23.7]}}, "HSE06": {"mean_conductivity_at_300_K_without_free_carriers_W_per_m_K": {"pure": 10.7, "1e17 per cm³": 10.7, "1e18 per cm³": 10.6, "1e19 per cm³": 9.99, "1e20 per cm³": 7.11, "1e21 per cm³": 3.3}, "defects_per_cm3_that_lower_it_by": {"a tenth": 1.6e+19, "half": 2.6e+20}, "with_1e20_defects_per_cm3": {"fall_at_300_K_percent": 34, "added_thermal_resistivity_at_300_K_m_K_per_kW": 47, "conductivity_at_300_K_with_part_of_the_scattering_W_per_m_K": {"the change of mass alone": 9.99, "the change of the bonds alone": 7.12}, "other_conductivities_W_per_m_K": {"along a, at 300 K": {"pure": 10.7, "with_defects": 7.17}, "along b, at 300 K": {"pure": 12.0, "with_defects": 7.74}, "across a and b, at 300 K": {"pure": 9.44, "with_defects": 6.43}, "at 200 K": {"pure": 17.5, "with_defects": 9.39}, "at 400 K": {"pure": 7.95, "with_defects": 5.88}, "at 600 K": {"pure": 5.42, "with_defects": 4.48}, "with boundaries that limit free paths to 20 nm, at 300 K": {"pure": 5.15, "with_defects": 3.88}, "with boundaries that limit free paths to 100 nm, at 300 K": {"pure": 7.5, "with_defects": 5.03}, "with boundaries that limit free paths to 1000 nm, at 300 K": {"pure": 9.53, "with_defects": 6.15}}, "below_which_half_of_the_heat_is_carried_by_relaxation_times_at_300_K": {"frequency_THz": {"pure": 2.9}, "free_path_nm": {"pure": 27}}, "mean_scattering_rates_of_phonons_at_300_K_per_ns": {"1.5 THz": {"by_the_defects": 40, "by_their_mass_alone": 0.32, "by_their_bonds_alone": 24, "in_the_pure_crystal": 54}, "2 THz": {"by_the_defects": 150, "by_their_bonds_alone": 180, "in_the_pure_crystal": 86}, "3 THz": {"by_the_defects": 180, "by_their_mass_alone": 50, "by_their_bonds_alone": 190, "in_the_pure_crystal": 170}, "4 THz": {"by_the_defects": 230, "by_their_mass_alone": 33, "by_their_bonds_alone": 240, "in_the_pure_crystal": 280}, "6 THz": {"by_the_defects": 290, "by_their_mass_alone": 38, "by_their_bonds_alone": 290, "in_the_pure_crystal": 490}, "8 THz": {"by_the_defects": 290, "by_their_mass_alone": 29, "by_their_bonds_alone": 290, "in_the_pure_crystal": 690}}}, "lowest_resonance": {"frequency_THz": 1.8}, "the_guest's_neighbours": [{"to": "1 O", "distance_Å": 1.8, "stretching_constant_eV_per_Å2": 17.3}, {"to": "1 O", "distance_Å": 1.81, "stretching_constant_eV_per_Å2": 14.5}, {"to": "1 O"}, {"to": "1 O", "stretching_constant_eV_per_Å2": 0.2}, {"to": "1 Zr", "distance_Å": 2.62, "stretching_constant_eV_per_Å2": 12.0}, {"to": "1 O", "distance_Å": 2.93, "stretching_constant_eV_per_Å2": 0.0}, {"to": "1 Zr", "distance_Å": 3.0, "stretching_constant_eV_per_Å2": 6.1}, {"to": "1 Zr", "distance_Å": 3.19, "stretching_constant_eV_per_Å2": 3.4}, {"to": "1 O", "distance_Å": 3.2, "stretching_constant_eV_per_Å2": -0.9}], "O's_neighbours_in_the_pure_crystal": [{"to": "1 Zr", "distance_Å": 2.05, "stretching_constant_eV_per_Å2": 6.2}, {"to": "1 Zr", "distance_Å": 2.06, "stretching_constant_eV_per_Å2": 5.4}, {"to": "1 Zr", "distance_Å": 2.15, "stretching_constant_eV_per_Å2": 3.3}, {"to": "1 O", "distance_Å": 2.54, "stretching_constant_eV_per_Å2": 4.7}, {"to": "1 O", "distance_Å": 2.57, "stretching_constant_eV_per_Å2": 4.8}], "principal_stiffnesses_against_moving_that_atom_alone_eV_per_Å2": {"As": [16.8, 24.1, 43.4], "O in the pure crystal": [4.7, 14.0, 24.1]}}, "PBEsol": {"mean_conductivity_at_300_K_without_free_carriers_W_per_m_K": {"pure": 10.8, "1e17 per cm³": 10.8, "1e18 per cm³": 10.7, "1e19 per cm³": 10.1, "1e20 per cm³": 7.01, "1e21 per cm³": 3.19}, "defects_per_cm3_that_lower_it_by": {"a tenth": 1.5e+19, "half": 2.3e+20}, "with_1e20_defects_per_cm3": {"fall_at_300_K_percent": 35, "added_thermal_resistivity_at_300_K_m_K_per_kW": 50, "conductivity_at_300_K_with_part_of_the_scattering_W_per_m_K": {"the change of mass alone": 10.1, "the change of the bonds alone": 7.01}, "other_conductivities_W_per_m_K": {"along a, at 300 K": {"pure": 10.4, "with_defects": 6.88}, "along b, at 300 K": {"pure": 12.8, "with_defects": 7.98}, "across a and b, at 300 K": {"pure": 9.34, "with_defects": 6.16}, "at 200 K": {"pure": 17.9, "with_defects": 9.23}, "at 400 K": {"pure": 7.98, "with_defects": 5.79}, "at 600 K": {"pure": 5.42, "with_defects": 4.41}, "with boundaries that limit free paths to 20 nm, at 300 K": {"pure": 5.16, "with_defects": 3.81}, "with boundaries that limit free paths to 100 nm, at 300 K": {"pure": 7.55, "with_defects": 4.94}, "with boundaries that limit free paths to 1000 nm, at 300 K": {"pure": 9.64, "with_defects": 6.04}}, "below_which_half_of_the_heat_is_carried_by_relaxation_times_at_300_K": {"frequency_THz": {"pure": 2.8}, "free_path_nm": {"pure": 28}}, "mean_scattering_rates_of_phonons_at_300_K_per_ns": {"1.5 THz": {"by_the_defects": 94, "by_their_mass_alone": 0.39, "by_their_bonds_alone": 35, "in_the_pure_crystal": 55}, "2 THz": {"by_the_defects": 83, "by_their_mass_alone": 2.4, "by_their_bonds_alone": 210, "in_the_pure_crystal": 86}, "3 THz": {"by_the_defects": 210, "by_their_mass_alone": 39, "by_their_bonds_alone": 210, "in_the_pure_crystal": 170}, "4 THz": {"by_the_defects": 240, "by_their_mass_alone": 33, "by_their_bonds_alone": 250, "in_the_pure_crystal": 270}, "6 THz": {"by_the_defects": 300, "by_their_mass_alone": 40, "by_their_bonds_alone": 300, "in_the_pure_crystal": 480}, "8 THz": {"by_the_defects": 290, "by_their_mass_alone": 27, "by_their_bonds_alone": 300, "in_the_pure_crystal": 710}}}, "the_guest's_neighbours": [{"to": "1 O", "distance_Å": 1.82, "stretching_constant_eV_per_Å2": 14.1}, {"to": "1 O", "distance_Å": 1.86, "stretching_constant_eV_per_Å2": 10.5}, {"to": "1 O"}, {"to": "1 O", "distance_Å": 2.0}, {"to": "1 Zr", "distance_Å": 2.63, "stretching_constant_eV_per_Å2": 10.9}, {"to": "1 O", "distance_Å": 2.92, "stretching_constant_eV_per_Å2": 0.0}, {"to": "1 Zr", "distance_Å": 3.0}, {"to": "1 Zr", "distance_Å": 3.18, "stretching_constant_eV_per_Å2": 3.1}, {"to": "1 O", "distance_Å": 3.2, "stretching_constant_eV_per_Å2": -0.7}], "O's_neighbours_in_the_pure_crystal": [{"to": "1 Zr", "distance_Å": 2.05, "stretching_constant_eV_per_Å2": 6.1}, {"to": "1 Zr", "distance_Å": 2.06, "stretching_constant_eV_per_Å2": 5.7}, {"to": "1 Zr", "distance_Å": 2.15, "stretching_constant_eV_per_Å2": 3.3}, {"to": "1 O", "distance_Å": 2.54, "stretching_constant_eV_per_Å2": 4.3}, {"to": "1 O", "distance_Å": 2.58, "stretching_constant_eV_per_Å2": 4.3}], "principal_stiffnesses_against_moving_that_atom_alone_eV_per_Å2": {"As": [15.4, 19.9, 37.2], "O in the pure crystal": [4.2, 12.8, 23.3]}}}, "structure": {"host": {"cell_in_Å": {"r²SCAN": {"a": 5.153, "b": 5.229, "c": 5.327, "β": 99.356}, "HSE06": {"a": 5.146, "b": 5.204, "c": 5.318, "β": 99.431}, "PBEsol": {"a": 5.128, "b": 5.215, "c": 5.293, "β": 99.557}}, "sites_in_r²SCAN": [["Zr", "4e", 0.2237, 0.0419, 0.2903], ["O", "4e", 0.0506, 0.7425, 0.5215], ["O", "4e", 0.4302, 0.1654, 0.6567]], "starting_structure": "a measured one from the Crystallography Open Database"}, "the_guest's_place_in_r²SCAN_as_fractions_of_the_cell": [0.517, 0.451, 0.512], "nearby_atoms_in_r²SCAN_in_Å_from_the_guest_with_x_along_a_and_y_in_the_plane_of_a_and_b": [["As", 0.0, 0.0, 0.0], ["O", 0.31, 1.61, -0.74], ["O", 1.68, -0.69, 0.0], ["O", -0.12, -0.61, -1.79], ["O", 0.03, 1.06, 1.67], ["Zr", -2.07, 0.1, 1.64], ["Zr", 1.89, 0.55, -1.86], ["O", -2.43, 1.51, 0.08], ["O", -2.77, -1.08, -0.09], ["Zr", -1.44, -2.3, -1.27], ["Zr", 1.26, 2.74, 1.05], ["O", 2.79, 1.58, -0.05], ["Zr", 1.32, -2.69, 1.14], ["O", 0.35, -3.11, -0.72], ["O", 1.85, -1.15, 2.48], ["O", -0.94, -0.79, 3.14]]}, "notes": {"on all the methods": ["These values are for this defect alone, spread at random, with no clusters or precipitates. The higher concentrations may be far more than the crystal can dissolve.", "A charged defect comes with free carriers or with other defects that balance its charge, and their own scattering is left out, as is any heat that carriers conduct. For a shallow dopant, the free carriers can scatter more than the dopant does.", "The charge's pull on the ions is included only within the supercell. In 16 tests in r²SCAN, carrying it on to 11 Å by Coulomb's law typically raised the added resistivity by about 10% (from −4 to +21%), so it's probably a little low here, unless other charges screen that pull. The rates at the lowest frequencies typically rose by half, and at most nearly threefold, while some others fell. In 56 more tests it moved the lowest resonance by over 10% in about a tenth, and at most by a factor of two.", "In r²SCAN the guest has moved 1.8 Å off the site of the O that it replaces, so it isn't a plain substitution, and is more like an interstitial beside a vacancy.", "Spin–orbit coupling is left out.", "In r²SCAN, the added resistivity at 1e20 per cm³ changes by 1.4% without the finest mesh of wavevectors, by relaxation times, and by 1.5% if the second neighbours' own force constants come from the strain alone.", "One of the pure crystal's shear moduli can be found from its long waves in two ways, which elasticity requires to agree. As speeds of sound, they differ by 9% in r²SCAN, probably from errors in the supercell's most distant force constants. ", "The fit of r²SCAN's third-order constants leaves 11% of the cubic forces unexplained, against 3 to 6% in most of our crystals, so the pure crystal's scattering is less sure.", "The pure crystal's own force constants and scattering rates were calculated once beforehand, in 842 core-hours, which the runs below leave out.", "VASP prints its BRMIX warning once in a charged cell's first, rough run, since that starts from neutral atoms' density. That one is harmless."]}, "run_times": ["r²SCAN relaxation in VASP, 2 runs (72 atoms): 719 to 1,556 s each on 16 vCPUs (AMD EPYC).", "r²SCAN force constants in VASP, 6 runs (72 atoms): 1,599 to 3,157 s each on 16 vCPUs (AMD EPYC, Intel Xeon).", "the change in the force constants, and the supercell's stability, 4 runs: 1 to 2 s each on 4 vCPUs (AMD EPYC, Intel Xeon).", "r²SCAN relaxation in VASP, 2 runs (144 atoms): 979 to 1,545 s each on 32 vCPUs (AMD EPYC, Intel Xeon).", "r²SCAN force constants in VASP, 25 runs (144 atoms): 1,116 to 2,279 s each on 32 vCPUs (AMD EPYC, Intel Xeon).", "the change in the force constants, matched between the supercells, 3 runs: 1 to 2 s each on 4 vCPUs (Intel Xeon).", "the T-matrix, and the Boltzmann equation in phono3py, 3 runs: 205 to 230 s each on 16 vCPUs (Intel Xeon).", "the scattering's phase shifts, for any resonances, 3 runs: 78 to 135 s each on 16 vCPUs (Intel Xeon).", "HSE06 relaxation in VASP, 2 runs (72 atoms): 974 to 1,552 s each on 32 vCPUs (AMD EPYC, Intel Xeon).", "HSE06 force constants in VASP, 13 runs (72 atoms): 1,928 to 4,389 s each on 32 vCPUs (AMD EPYC, Intel Xeon).", "PBEsol relaxation in VASP (72 atoms): 441 s on 16 vCPUs (AMD EPYC).", "PBEsol force constants in VASP, 3 runs (72 atoms): 707 to 3,493 s each on 16 vCPUs (AMD EPYC)."]}